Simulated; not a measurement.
{"formula": "ZnInGaO4", "space_group": "R3m", "property": "point defect", "of": {"defect": "Li on Ga's site"}, "method": {"name": "HSE06 supercell at one k-point, with the atoms relaxed from where r²SCAN left them after a search in PBEsol, and corrected for its size, with r²SCAN's changes of energy in a larger supercell of 175 atoms", "program": "VASP 6.6.1, with our DFT code for the band gap and the permittivities, and pydefect 0.10.1 for the correction", "known_error": "This sort of defect wasn't checked systematically, but donors' levels deeper than 0.1 eV were 0.3 eV from measured ones on average, and anion vacancies' 0.5 eV; it binds localised holes less deeply than our study in r²SCAN, by up to 2 eV in the widest gaps; those tests had no larger supercell and no relaxation in the hybrid. This method failed a later check on impurities of many sorts, though it would have passed without the cases in Ge. It missed 11 of 52 measured levels, and we allowed at most a fifth. With each missed one put at a band edge, it was off by 17% of the gap on average, and a guess of mid-gap by 24%. That leaves out 54 more, which it hadn't settled or hadn't been run for. Of the 33 in hosts other than Ge it missed 2, and was off by 9%, against that guess's 24%."}, "notes": ["Charges from +2 to −2 were calculated, in a supercell of 63 atoms whose images lie 9.9 Å apart. There, at one mean-value k-point, away from Γ, VASP relaxed 31 defect structures with PBEsol, and then, with r²SCAN, the best at each charge that the defect held. A relaxation stops, often at its first step in the second functional, once it is predicted to gain under 4 meV more in the first or 8 meV in the second, and that gain is counted. One that runs out of steps may have up to 50 meV left. The size correction (after Kumagai and Oba) uses a static permittivity of 9.4 to 13.0 by axis.", "This Li has no valence electron left to give once the defect's charge is −2, so at 0 and +2 the further holes are on the host's atoms. Only the nearest neighbours are listed, so longer bonds may be left out.", "The remaining notes are on the crystal's structure and ground state.", "The gap of an oxide of Zn, Cd, In or tetravalent Sn in r²SCAN is often half the real one."], "caution": "Some of these results are doubtful; see the notes after them.", "structure": {"cell": {"a": 3.311, "c": 25.764}, "sites": [["Zn", "3a", 0, 0, 0], ["In", "3a", 0, 0, 0.2157], ["Ga", "3a", 0, 0, 0.4316], ["O", "3a", 0, 0, 0.0977], ["O", "3a", 0, 0, 0.3553], ["O", "3a", 0, 0, 0.5074], ["O", "3a", 0, 0, 0.9235]], "relaxed_in": "r²SCAN", "starting_structure": "a calculated one from the Materials Project"}, "values": {"host_band_gap_eV": 3.04, "stable_charges": [2, 1, 0, -1, -2], "transition_levels": [{"charges": "+2/+1", "above_valence_band_eV": 0.04, "below_conduction_band_eV": 3.0}, {"charges": "+1/0", "above_valence_band_eV": 0.59, "below_conduction_band_eV": 2.45}, {"charges": "0/-1", "above_valence_band_eV": 0.85, "below_conduction_band_eV": 2.19}, {"charges": "-1/-2", "above_valence_band_eV": 1.59, "below_conduction_band_eV": 1.44}], "capture_of_a_carrier": {"charge_before": -1, "captures": "electron", "zero_phonon_line_eV": 1.44, "relaxation_energy_eV": 1.12, "mean_phonon_energy_meV": 46, "huang_rhys_factor": 24.4, "classical_barrier_to_nonradiative_capture_eV": 0.02, "emission_peak_if_radiative_eV": null, "emission_width_at_300_K_eV": null}}, "ground_state": {"method": "r²SCAN", "program": "our DFT code", "energy_above_hull_meV_per_atom": 22, "magnetic_order": "none"}, "notes_on_the_results": {"notes": ["VASP then relaxed the perfect cell and six of the defect's structures in HSE06, on the same lattice. The perfect cell's atoms moved by up to 0.02 Å, which gained 0.02 eV, and the defect's structures were given the same moves beforehand. The valence-band top is the perfect cell's highest level, moved by r²SCAN's step from its k-point to the true top. The gap of 3.04 eV is HSE06's by our DFT code on r²SCAN's structure, plus the 0.03 eV by which relaxing widened it at the cell's k-point.", "With r²SCAN, VASP also relaxed the states that are stable or nearly so in a larger supercell, of 175 atoms whose images lie 12.8 Å apart, and corrected them likewise. That changed their energies by −0.10 eV at +2, −0.18 eV at +1, −0.18 eV at 0, +0.06 eV at −1 and +0.03 eV at −2. HSE06 wasn't run in that cell, and its energies at those charges are given the same changes.", "As the Fermi level rises through the gap, the defect's charge goes from +2 to +1, then 0, then −1, then −2. (+2/+1) lies 0.04 eV above the valence-band top and 3.00 eV below the conduction-band bottom. (+1/0) lies 0.59 eV above the valence-band top and 2.45 eV below the conduction-band bottom. (0/−1) lies 0.85 eV above the valence-band top and 2.19 eV below the conduction-band bottom. (−1/−2) lies 1.59 eV above the valence-band top and 1.44 eV below the conduction-band bottom.", "Counting from the valence-band top, the study from r²SCAN's energies, in HSE06's gap of 3.01 eV on r²SCAN's structure, has (+2/0) at 0.19 eV; (0/−1) unsettled at 0.48 eV; (−1/−2) at 1.79 eV. That study's energy at a charge of −1 isn't plain r²SCAN's, whose self-interaction tends to spread a carrier. The trapped hole's energy is taken from its orbital, as calculated in the same structure without that carrier.", "At a charge of −2, it has 5 O at 1.99 to 2.16 Å, where Ga had 5 O at 1.91 to 1.97 Å. At a charge of −1, with one unpaired electron and 83% of the atoms' spin on one O, it has 4 O at 1.87 to 1.99 Å, where Ga had 5 O at 1.91 to 1.97 Å (of which 1 O is now 2.53 Å away). At a charge of 0, it has 5 O at 1.86 to 2.05 Å, where Ga had 5 O at 1.91 to 1.97 Å, and lies 0.3 Å off the site, and one O atom has moved 1.1 Å off its site, and two O have formed a bond of 1.49 Å. At a charge of +1, with one unpaired electron and 84% of the atoms' spin on two O, it has 4 O at 1.80 to 1.96 Å, where Ga had 5 O at 1.91 to 1.97 Å (of which 1 O is now 2.22 Å away), and lies 0.5 Å off the site, and one O atom has moved 1.3 Å off its site, and two O have formed a bond of 1.33 Å. At a charge of +2, it has 4 O at 1.71 to 1.99 Å, where Ga had 5 O at 1.91 to 1.97 Å (of which 1 O is now 2.68 Å away), and lies 0.7 Å off the site, and one O atom has moved 1.9 Å off its site, and two O have formed a bond of 1.41 Å.", "The defect's own relaxation in HSE06 gained 0.11 eV at +2, 0.44 eV at +1, 0.05 eV at 0, 0.41 eV at −1 and 0.03 eV at −2. With self-interaction taken out, the study in r²SCAN traps a hole 1.79 eV from the valence-band top, at a charge of −1. Methods can differ by half an eV or more on such a carrier, even on one structure.", "At a charge of −1 the defect can capture an electron from the conduction-band bottom, which frees 1.44 eV. The atoms then move, by 2.8 amu^½ Å in mass-weighted distance, and give 1.12 eV to phonons, so the emission peaks at 0.32 eV. Of that relaxation, 0.32 eV is the correction for the cell's size, mostly for the ions' polarisation beyond it. The motion and its forces are only those within the cell. By the forces that set off that motion, the phonons' mean energy is 46 meV, and so the Huang–Rhys factor is 24. That makes the band 0.53 eV wide at half its height in the cold, and 0.63 eV at 300 K. The two states' parabolas cross 0.02 eV up, which is the classical barrier to capture without light. Any error in HSE06's gap passes into these energies. Stiff modes rule the phonons' mean energy, so the Huang–Rhys factor is a lower bound. By these energies so much of what the capture frees goes to phonons that it would hardly give light, so its peak and width are only for information. In our one test, HSE06 put the emission of C in GaN 0.6 eV too low.", "That near the valence-band top, and at so high a charge, (+2/+1) may not lie in the gap at all, given the error of the correction for the cell's size.", "In the study in r²SCAN, the last hole at a charge of +1 is bound hardly more deeply, if at all, than one that traps itself in the perfect crystal, which gains perhaps 0.25 eV with its self-interaction avoided. So it may belong or pass to the host, and that charge may not be stable. HSE06 often makes so wide a gap too narrow, by a few tenths of an eV or, in the widest, by over 2 eV, so levels may lie further from one edge or both than is given, and one just inside the true gap may be missed.", "The functionals r²SCAN and HSE06 agree that this defect can turn positive (a donor level) or negative (an acceptor level), but not on its charges: in r²SCAN it is stable at a charge of +2, 0, −1 and −2; in HSE06 at +2, +1, 0, −1 and −2. A level counts here however deep it is, and needn't dope the crystal. The one level that can be compared is (−1/−2): r²SCAN and HSE06 put it 59% and 52% of the way up their gaps, and differ by 7% of the gap. Levels that aren't settled in r²SCAN are left out of this comparison, and the functionals may differ more on those. These results aren't independent: the hybrid starts from r²SCAN's structures and spins and tries no other charge, and r²SCAN takes HSE06's band edges. The defect wasn't calculated in DD-RSH-CAM.", "Across a series of dopants on Ga's site in this crystal, r²SCAN and HSE06 agree on the trend of the levels that both give as values. Among 9 dopants, 36 pairs of those levels have the same charges and lie at least 5% of the gap apart in some functional, and both put 36 of these pairs in the same order. That leaves out any level that one of them doesn't settle, on which they may agree less. On whether a dopant can turn positive, negative, both or neither anywhere in the gap, they agree for 14 of the 14 whose stable charges both give. DD-RSH-CAM has too few of those levels to be compared."]}, "run_times": {"this_property": ["Our DFT code, r²SCAN single point (7 atoms, 121 k-points): 4 s on 4 vCPUs (AMD EPYC).", "Our DFT code, HSE06 single point with band energies (7 atoms, 121 k-points, bands at 3 k-points): 31 s on 16 vCPUs (AMD EPYC).", "Our DFT code, r²SCAN single point with band energies (7 atoms, 432 k-points, bands at 4 k-points): 5 s on 4 vCPUs (AMD EPYC).", "Our DFT code, r²SCAN DFPT Γ-point phonons, permittivity and Born charges with their ground state (7 atoms, 256 k-points, further k-points of its own for the field's response): 15 s on 16 vCPUs (AMD EPYC).", "pydefect, finite-size charge corrections, 45 runs: 1 to 5 s each on 4 vCPUs, summing to 2.0 min.", "Its runs, timed or not, include those on the perfect crystal, and the semilocal search for the defect's structures."]}}